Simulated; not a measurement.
{"formula": "C9H12N8", "space_group": "P-1", "property": "band gap", "method": {"name": "HSE06, without phonons or spin–orbit coupling, but for the values that name the coupling", "program": "dft", "known_error": ""}, "notes": ["Coordinates of k are in the reciprocal axes of the conventional cell."], "structure": {"cell": {"a": 6.766, "b": 7.244, "c": 11.964, "alpha": 85.8, "beta": 78.97, "gamma": 64.12}, "sites": [["C", "2i", 0.0282, 0.1199, 0.2456], ["C", "2i", 0.0773, 0.6528, 0.7539], ["C", "2i", 0.112, 1.0011, 0.3352], ["C", "2i", 0.1421, 0.8136, 0.1405], ["C", "2i", 0.2146, 0.7871, 0.3217], ["C", "2i", 0.2302, 0.5437, 0.0248], ["C", "2i", 0.2986, 0.1758, 0.6139], ["C", "2i", 0.31, 0.6539, 0.4164], ["C", "2i", 0.424, 0.9779, 0.7685], ["H", "2i", 0.0175, 0.8942, 0.9199], ["H", "2i", -0.0178, 0.5958, 0.8196], ["H", "2i", 0.0849, 0.5932, 0.6715], ["H", "2i", 0.1075, 0.0724, 0.4126], ["H", "2i", 0.2114, 0.5694, 0.4498], ["H", "2i", 0.2454, 0.592, 0.7736], ["H", "2i", 0.3115, 0.7442, 0.4848], ["H", "2i", 0.3519, 0.1243, 0.9182], ["H", "2i", 0.4002, 0.3342, 0.2439], ["H", "2i", 0.4234, 0.2071, 0.3722], ["H", "2i", 0.4801, 0.5413, 0.3854], ["H", "2i", 0.5053, 0.8558, 0.9224], ["N", "2i", 0.0466, 0.0221, 0.1494], ["N", "2i", 0.1407, 0.7404, 0.0411], ["N", "2i", 0.2292, 0.6946, 0.2258], ["N", "2i", 0.258, 0.2186, 0.5217], ["N", "2i", 0.3039, 0.3699, 0.0005], ["N", "2i", 0.3262, 0.1581, 0.7185], ["N", "2i", 0.4179, 0.984, 0.88], ["N", "2i", 0.4817, 0.2041, 0.2863]], "relaxed_in": "r²SCAN+rVV10", "starting_structure": "a measured one from the Crystallography Open Database"}, "values": {"band_gap_eV": 4.0, "gap_type": "indirect", "valence_top_at": "zone-boundary point k = (0.5, 0, 0)", "conduction_bottom_at": "Γ", "least_direct_gap_eV": 4.06, "least_direct_gap_at": "zone-boundary point k = (0, 0, 0.5)", "band_gap_with_spin_orbit_eV": 4.0}, "ground_state": {"method": "r²SCAN+rVV10", "program": "dft", "energy_above_hull_meV_per_atom": 140, "band_gap_eV": 3.15, "magnetic_order": "none"}, "notes_on_the_results": {"notes": ["Spin–orbit coupling doesn't change the gap in r²SCAN on this structure, and so is taken not to change HSE06's.", "The remaining notes are on the crystal's structure and ground state.", "Its volume ends 8% smaller than in the measured structure from which it began. The calculation leaves out thermal and zero-point expansion."]}, "run_times": {"this_property": ["HSE06 single point with band energies (58 atoms, 12 k-points, bands at 7 k-points): 29 s on 16 vCPUs (AMD EPYC).", "r²SCAN single point, 2 runs (58 atoms): 10 s (24 k-points) and 12 s (90 k-points) on 16 vCPUs (AMD EPYC).", "r²SCAN single point with band energies, 3 runs (58 atoms, 24 k-points): from 8 s (bands at 15 k-points) to 27 s (bands at 89 k-points) on 16 vCPUs (AMD EPYC), summing to 46 s.", "r²SCAN+SOC single point with band energies (58 atoms, 24 k-points, with a search for the band edges over many further k-points): 26 s on 16 vCPUs (AMD EPYC).", "Together these used 33 vCPU-minutes.", "Of these, the runs added for a study of the band edges with spin–orbit coupling (methods run: r²SCAN, r²SCAN+SOC) used 25 vCPU-minutes.", "A calculation may also rest on runs that weren't added for it."]}}